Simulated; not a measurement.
{"formula": "CaNb2F11", "space_group": "Ibam", "property": "Bader charges", "method": {"name": "r²SCAN, with Bader's analysis of the density", "program": "our DFT code", "known_error": "In our tests on over 100 crystals, our DFT code's and VASP's mean charges of an element differed by 0.01 e in the median, and by about 0.3 e at most, in perchlorates, where our DFT code's match a calculation with all the electrons."}, "notes": ["A Bader charge is not an oxidation state: in a salt it's usually smaller, and in an alloy it also counts how the atoms share the space.", "Our own script averages the atoms' charges, and gives any maximum of the density on a bond between two like atoms of a non-metal or metalloid to those atoms.", "Electrons between the atoms, as in an electride, count as an atom's unless the density has a maximum there.", "The remaining notes are on the crystal's structure and ground state.", "Without a U, r²SCAN can turn an insulating oxide or halide with moments into a metal.", "r²SCAN can give a metal moments that are too large, or that the real one lacks, and can choose the wrong order."], "caution": "The crystal's structure or ground state is in some doubt; see the notes after the results.", "values": {"mean_charges_e": {"Ca": 1.74, "Nb": 2.99, "F": -0.7}, "mean_basin_volumes_Å3": {"Ca": 11.4, "Nb": 9.4, "F": 14.3}}, "structure": {"cell": {"a": 7.649, "b": 9.839, "c": 10.565}, "sites": [["Ca", "4a", 0, 0, 0.25], ["Nb", "8j", 0.1352, 0.3191, 0], ["F", "4d", 0.5, 0, 0], ["F", "8j", 0.1323, 0.7163, 0], ["F", "16k", 0.0985, 0.1869, 0.134], ["F", "16k", 0.2402, 0.0756, 0.373]], "relaxed_in": "r²SCAN", "starting_structure": "a calculated one from the Alexandria database"}, "ground_state": {"method": "r²SCAN", "program": "our DFT code", "energy_above_hull_meV_per_atom": 15, "magnetic_order": "ferromagnetic", "kind_of_order_is_decided_in_this_method": false}, "notes_on_the_results": {"notes": ["The basins leave out 6% of the cell, where the density is under 0.001 electrons per bohr³.", "The remaining notes are on the crystal's structure and ground state.", "The magnetic order is undecided, since the lowest states are too close to rank with confidence."]}, "run_times": {"this_property": ["Our DFT code, r²SCAN single point with Bader charges (28 atoms, 256 k-points, spin-polarised): 73 s on 16 vCPUs (AMD EPYC)."]}}